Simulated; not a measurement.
{"formula": "SrCu2O3", "space_group": "Cmmm", "property": "pair of antisites", "of": {"defect": "Cu and Sr on each other's sites", "ends_as": "another defect, in which an exchanged atom lies far from the site that it was given", "charge": 0}, "method": {"name": "r²SCAN supercell, relaxed in a fixed cell", "program": "dft", "known_error": "It wasn't checked against measurement; in seven tests a larger cell changed it by up to 0.34 eV, and may change it by more where the two atoms aren't neighbours or leave their sites."}, "notes": ["Two nearby atoms of unlike elements, from among Cu and Sr, were exchanged in an antiferromagnetic supercell of 96 atoms that repeats every 10.5 Å, and all atoms were relaxed in the fixed cell.", "Only the neutral defect was calculated, though in a crystal with a gap a charged one may cost less.", "The remaining notes are on the crystal's structure and ground state.", "The measured crystal that matches it was made under high pressure, and may be only metastable at normal pressure.", "r²SCAN can choose the wrong magnetic order, or give one to a crystal that really has none."], "caution": "Some of these results are doubtful; see the notes after them.", "structure": {"cell": {"a": 3.919, "b": 11.526, "c": 3.505}, "sites": [["Sr", "2a", 0, 0, 0], ["Cu", "4j", 0, 0.3347, 0.5], ["O", "2c", 0.5, 0, 0.5], ["O", "4j", 0, 0.1703, 0.5]], "relaxed_in": "r²SCAN", "starting_structure": "a calculated one from the Materials Project"}, "values": {"energy_to_exchange_two_nearby_atoms_eV": 2.6}, "ground_state": {"method": "r²SCAN", "program": "dft", "energy_above_hull_meV_per_atom": 8, "magnetic_order": "antiferromagnetic"}, "notes_on_the_results": {"notes": ["The pair is Cu–Sr (3.25 Å), whose exchange takes 2.60 eV.", "The exchanged Sr ends 1.2 Å and the exchanged Cu ends 1.1 Å from the site that it was given, so the energy is that of what the swap turns into, and not of a plain pair of antisites. The distances that shorten by 0.4 Å or more, to under 3.6 Å, are 1 Cu–Sr from 3.50 to 2.76 Å, 2 Cu–Cu from 3.25 to 2.49 Å, 4 Cu–O from 2.63 to 2.02 Å, 1 Cu–Sr from 3.92 to 3.37 Å, 1 Cu–Sr from 4.46 to 3.45 Å, 1 O–Sr from 4.02 to 2.80 Å and 8 more, which may include new bonds. Besides, 1 Cu and 1 Sr move by 1.1 to 1.2 Å.", "The exchanged atoms' moments: Cu +0.5 μB, against +0.5 on its own site. Each is counted in a sphere whose size follows the atom's shortest bond, so part of a change can come from that. The crystal's gap in r²SCAN is 1.10 eV, and the swap leaves 1.0 empty states in it, about 0.7 eV above the valence band.", "A learned potential (PET-OMat) gave DFT its first guess, and found no other low minimum by pushing the atoms around this pair, leaving aside any in which it goes back.", "The remaining notes are on the crystal's structure and ground state.", "The crystal's relaxation began in space group Pmmn with 12 atoms in the primitive cell, and ended within 0.03 Å of the higher symmetry of space group Cmmm.", "Without a U, the gap in r²SCAN of a compound with moments on an open d shell can be several times too narrow."]}, "run_times": {"this_property": ["The learned potential PET-OMat, relaxations of a supercell with an antisite pair (96 atoms, 1 defect position): 2.2 min on 16 vCPUs (AMD EPYC).", "r²SCAN relaxation in a fixed cell, 2 runs (96 atoms, 4 k-points, spin-polarised): 69 s (4 steps) and 76 s (5 steps) on 16 vCPUs (AMD EPYC).", "r²SCAN single point, 3 runs (spin-polarised): from 16 s (24 atoms, 64 k-points) to 3.2 min (96 atoms, 16 k-points) on 16 vCPUs (AMD EPYC), summing to 4.2 min.", "r²SCAN single point (24 atoms, 16 k-points, spin-polarised): 16 s on 4 vCPUs (AMD EPYC).", "Together these used 2.4 vCPU-hours.", "Its runs, timed or not, include those on the perfect crystal."]}}